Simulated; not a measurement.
{"formula": "Rb3ScV2O8", "space_group": "P-3m1", "property": "band gap under pressure", "method": {"name": "r²SCAN, from cells of slightly less and more volume with the shape and atoms relaxed, at 0 K", "program": "dft", "known_error": "In our tests of r²SCAN on nine mostly stiff crystals without moments, the gap's dE/d ln V was on average 1.0 eV from the measured one and its dE/dP 7 meV per GPa, though a soft crystal's error per GPa can be many times that."}, "notes": ["The remaining notes are on the crystal's structure and ground state.", "In a chromate or an alkali metal's vanadate, the gap in r²SCAN can be too wide, as four were by 15 to 23% in our tests."], "caution": "Some of these results are doubtful; see the notes after them.", "values": {"gap_slope_with_pressure_meV_per_GPa": 8.2, "gap_slope_with_log_volume_eV": -0.43, "least_direct_gap_slope_with_log_volume_eV": -0.7, "hydrostatic_bulk_modulus_GPa": 53.2}, "structure": {"cell": {"a": 5.839, "c": 7.793}, "sites": [["Rb", "1a", 0, 0, 0], ["Rb", "2d", "1/3", "2/3", 0.2934], ["Sc", "1b", 0, 0, 0.5], ["V", "2d", "1/3", "2/3", 0.73], ["O", "2d", "1/3", "2/3", 0.9417], ["O", "6i", 0.1712, 0.8288, 0.6568]], "relaxed_in": "r²SCAN", "starting_structure": "a calculated one from the Materials Project"}, "ground_state": {"method": "r²SCAN", "program": "dft", "energy_above_hull_meV_per_atom": 0, "band_gap_eV": 3.54, "magnetic_order": "none"}, "notes_on_the_results": {"notes": ["With 2% less and more volume (steps of 0.02 in ln V), and the shape and atoms relaxed, the pressure changes by +1.12 and −1.01 GPa, which is a bulk modulus of 53.2 GPa. Each 1% of volume changes a by 0.22% and c by 0.57%.", "The r²SCAN gap changes by +9 meV when squeezed and by −8 meV when stretched, so dE/d ln V is −0.43 eV and dE/dP is 8.2 meV per GPa.", "The least direct gap changes by +14 meV when squeezed and by −14 meV when stretched, so its dE/d ln V is −0.70 eV and its dE/dP is 13.2 meV per GPa.", "A slope of under 1 eV in the volume is within the method's error, so even its sign is unsure."]}, "run_times": {"this_property": ["r²SCAN relaxation in a fixed cell, 7 runs (14 atoms, 240 k-points): from 7 s to 86 s (both of those: 5 steps) on 16 vCPUs, summing to 2.5 min.", "r²SCAN single point with band energies, 3 runs (14 atoms, 48 k-points, bands at 35 k-points): 5 to 6 s each on 4 vCPUs (AMD EPYC), summing to 17 s.", "Together these used 40 vCPU-minutes."]}}